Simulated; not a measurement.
{"formula": "Cs2GeF6", "space_group": "Fm-3m", "property": "large polarons", "method": {"name": "r²SCAN, by Fröhlich's model and Feynman's solution of it, from the band masses, the Born charges and the vibrations at Γ", "program": "our DFT code", "known_error": "In our tests on six simple semiconductors and halides, the electrons' coupling lay within 20% of the value that follows from measurements in five (listed by Devreese, arXiv:cond-mat/0004497) and was half of it in CuCl (whose measured phonon we took from memory), and holes, edges of d or f bands and compounds of Pb, Bi or Po weren't tested."}, "notes": ["Masses are in electron masses, at the polar phonons' energy from each band edge, and α is the Fröhlich coupling. The model leaves out short-range forces, which can trap a carrier whatever its α.", "The remaining notes are on the crystal's structure and ground state.", "The gap of a halide in r²SCAN is typically 25 to 35% too narrow, by our tests."], "caution": "Some of these results are doubtful; see the notes after them.", "structure": {"cell": {"a": 8.977}, "sites": [["Cs", "8c", 0.25, 0.25, 0.25], ["Ge", "4a", 0, 0, 0], ["F", "24e", 0.2013, 0, 0]], "relaxed_in": "r²SCAN", "starting_structure": "a measured one from the Crystallography Open Database"}, "values": {"electron_frohlich_coupling": 5.58, "electron_polaron_binding_meV": null, "electron_polaron_mass_m_e": null, "hole_frohlich_coupling": 40.9, "hole_polaron_binding_meV": null, "hole_polaron_mass_m_e": null, "mean_longitudinal_polar_phonon_meV": 26}, "ground_state": {"method": "r²SCAN", "program": "our DFT code", "energy_above_hull_meV_per_atom": 0, "magnetic_order": "none"}, "repeats": [{"of": "large polarons", "report": ["Where the record gives no value, any figure that this repeat has for it isn't a value either.", "Large polarons: repeated with the electronic permittivity and Born charges from finite fields in VASP with r²SCAN, and the bands from VASP, at its own edges.", "ε∞ is 2.01 and ε₀ is 4.94, and 1/ε∞ − 1/ε₀, as a mean over directions, is 0.294. The longitudinal polar modes that screen most lie between 14 and 79 meV. One mean stands for them only roughly.", "Electrons, at Γ: the conductivity mass is 0.60, and α uses ⟨√m⟩² = 0.60. With a mean phonon of 26 meV, α is 5.54 and the length √(ħ/2mω) is 15.7 Å. The polaron is bound by 158 meV, and its mass is 3.1. The polaron's binding and mass count as no value, since so strongly coupled a carrier may well trap itself and hop, which a large polaron's model doesn't describe.", "Holes, at Γ: the conductivity mass is 28, and α uses ⟨√m⟩² = 32, over 3 bands. With a mean phonon of 26 meV, α is 40.44 and the length √(ħ/2mω) is 2.2 Å. The polaron is bound by 4560 meV, and its mass is 1700000. The bands' mixing, which is left out, would make it heavier. By direction and band, the masses run from about 18 to 120 or more, so one mass stands for them only roughly. The polaron's binding and mass count as no value, since so strongly coupled a carrier may well trap itself and hop, which a large polaron's model doesn't describe."]}], "notes_on_the_results": {"notes": ["ε∞ is 2.02 and ε₀ is 5.02, and 1/ε∞ − 1/ε₀, as a mean over directions, is 0.296. The longitudinal polar modes that screen most lie between 14 and 77 meV. One mean stands for them only roughly.", "Electrons, at Γ: the conductivity mass is 0.60, and α uses ⟨√m⟩² = 0.60. Summed over the polar modes, α is 5.58, and with a mean phonon of 26 meV the length √(ħ/2mω) is 15.7 Å. The polaron is bound by 159 meV, and its mass is 3.1. The polaron's binding and mass count as no value, since so strongly coupled a carrier may well trap itself and hop, which a large polaron's model doesn't describe.", "Holes, at Γ: the conductivity mass is 28, and α uses ⟨√m⟩² = 32, over 3 bands. Summed over the polar modes, α is 40.89, and with a mean phonon of 26 meV the length √(ħ/2mω) is 2.1 Å. The polaron is bound by 4650 meV, and its mass is 1800000. The bands' mixing, which is left out, would make the polaron heavier. By direction and band, the masses run from about 18 to 120 or more, so one mass stands for them only roughly. The polaron's binding and mass count as no value, since so strongly coupled a carrier may well trap itself and hop, which a large polaron's model doesn't describe."]}, "run_times": {"this_property": ["Our DFT code, r²SCAN DFPT Γ-point phonons, permittivity and Born charges with their ground state (9 atoms, 4×4×4 k-mesh, further k-points of its own for the field's response): 33 s on 4 vCPUs (AMD EPYC).", "Our DFT code, r²SCAN single point with band energies (9 atoms, 4×4×4 k-mesh, bands at 49 k-points): 8 s on 4 vCPUs (AMD EPYC).", "Together these used 2.7 vCPU-minutes."]}}